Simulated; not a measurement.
{"formula": "Ag2PO4", "space_group": "I4/mmm", "property": "electric field gradients and quadrupole couplings", "method": {"name": "r²SCAN", "program": "dft", "known_error": "In our tests on 74 crystals, none a known magnet or with a U, 83 quadrupole couplings lay typically 10% from the measured ones, but small ones can be far off, and in four salts with nearly degenerate d orbitals Fe's Mössbauer splittings were mostly 1.6 to 3 times too large."}, "notes": ["The gradients are for atoms at rest. Vzz is the tensor's principal value of largest size. A coupling is the size of eQVzz/h, for the isotope's tabulated quadrupole moment Q (Stone, IAEA, INDC(NDS)-0833, 2021).", "The gradients are those of the magnetic state, whose order, uneven filling of the orbitals or slight distortion can give a site a gradient or an asymmetry that the structure's symmetry forbids. Where it makes a site's atoms differ, the largest is given. An NQR line leaves out the hyperfine field of that order, which would split it.", "The remaining notes are on the crystal's structure and ground state.", "Without a U, r²SCAN can turn an insulating oxide or halide with moments into a metal.", "r²SCAN can give a metal moments that are too large, or that the real one lacks, and can choose the wrong order."], "caution": "Some of these results are doubtful; see the notes after them.", "values": {"sites": {"Ag": {"Vzz_1e21_V_per_m2": 12.5, "asymmetry": 0.25}, "P": {"Vzz_1e21_V_per_m2": 0.39, "asymmetry": 0.0}, "O": {"Vzz_1e21_V_per_m2": -8.09, "asymmetry": 0.88, "Vzz_axis": "at 84° to its shortest bond (to P)", "isotope": "17O", "quadrupole_coupling_size_MHz": 5.01, "highest_NQR_line_MHz": 1.35}}}, "structure": {"cell": {"a": 7.297, "c": 8.998}, "sites": [["Ag", "8h", 0.2112, 0.2112, 0], ["P", "4d", 0, 0.5, 0.25], ["O", "16n", 0, 0.323, 0.1566]], "relaxed_in": "r²SCAN", "starting_structure": "a calculated one from the Alexandria database"}, "ground_state": {"method": "r²SCAN", "program": "dft", "energy_above_hull_meV_per_atom": 114, "magnetic_order": "ferromagnetic", "kind_of_order_is_decided_in_this_method": false}, "notes_on_the_results": {"notes": ["By Löwdin's projections, O's p orbital along the axis of Vzz holds 1.82 electrons, and the two across it 1.64 each on average. These counts move charge from anions to cations, so they compare only between sites with like neighbours, and to about 0.03 electron. In our tests an imbalance of under 0.2 electron followed the gradient poorly.", "At Ag and P, a coarser mesh of k-points may change the gradient by up to a quarter, or by 0.04 × 10²¹ V/m² where it is small.", "Where the asymmetry is near 1, Vzz's sign and axis say little.", "The remaining notes are on the crystal's structure and ground state.", "The crystal lies 114 meV per atom above another structure of this formula, one built by analogy with a form of Ag₂SO₄, in space group Fddd.", "The magnetic order is undecided, since the lowest states are too close to rank with confidence."]}, "run_times": {"this_property": ["r²SCAN single point with electric field gradients, 2 runs (14 atoms, spin-polarised): 30 s (384 k-points) and 56 s (10×10×10 k-mesh) on 16 vCPUs (Intel Xeon).", "r²SCAN single point (14 atoms, 384 k-points, spin-polarised): 32 s on 16 vCPUs (Intel Xeon).", "Together these used 31 vCPU-minutes."]}}